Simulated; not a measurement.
{"fragment": "Ru(CH3C(O)CC(CH3)O)(acac)(CO)2", "formula": "RuC12H13O6", "abbreviations": {"acac": "acetylacetonate, C5H7O2"}, "face": "RuAl(100)", "about": "Part of a network of reactions for the thermal atomic layer deposition of RuAl on itself. The slab was cut from the crystal at rev-vdW-DF2's lattice (a = 2.993 Å), and is 8.8 Å thick, with its lowest 57% of atoms held and Al outermost. In rev-vdW-DF2 it had the lowest surface energy of 8 endings of 5 low-index faces that aren't polar, each in its smallest cell, at chemical potentials midway between those of the film's equilibria with its two neighbouring solids. In rev-vdW-DF2's tests of this slab with Cl, CO and an adatom, a finer k-mesh than the energies' moved an energy of adsorption by up to 0.02 eV (0.9%), a wider cell (where the site was the same) by 0.02 eV (0.9%), and more held layers by 0.02 eV (1.2%), where the percentages are of those energies' mean size.", "method": "Plane-wave PAW DFT. rev-vdW-DF2 made the structures and vibrations, from starts that learned potentials proposed, and r²SCAN+rVV10, optB88-vdW and RPBE are single points on those structures. optB88-vdW is close kin to rev-vdW-DF2, so their agreement shows little, and RPBE has no dispersion, so it binds large fragments too weakly. A star marks what is adsorbed. Each fragment is alone in its cell on a clean face, where a film that grows is crowded and rough. Energies are electronic, with no zero-point energy unless they say so. The slab is Al72Ru54, with its lowest 72 atoms held, in a cell of 1.61 nm² by 27.5 Å, with a dipole correction. Its k-mesh is 2×2 shifted for structures and 3×3 for energies, which are extrapolated from a Gaussian smearing of 0.2 eV. Each energy had a search for lower electronic states. rev-vdW-DF2's also tested for a magnet, and the other methods have spin only where it found one. Free molecules and solids were relaxed in rev-vdW-DF2 too, in cells and meshes of their own, and each method has one cutoff for them and the slab. Atoms count as bonded within 1.22 times the sum of their covalent radii plus 0.1 Å, and hollows of different stacking aren't told apart. Wavenumbers are with the slab held still, so by the reduced mass the stretch of a bond to one of its atoms is too low, by up to about half where that atom is much the lighter.", "search": "The learned potential PET-MAD relaxed 112 starts, which were made by docking it at random sites. It then tried 96 changes to the lowest. Another learned potential relaxed 144 more starts. DFT relaxed 5 of the proposed structures.", "known_errors": ["Against 9 binding energies of H, O and small molecules on Ru, Rh and Ir, derived from measurements, the mean absolute error was 0.33 eV (29% of the mean size) in rev-vdW-DF2, 0.49 (43%) in r²SCAN+rVV10, 0.33 (29%) in optB88-vdW and 0.29 (25%) in RPBE. In rev-vdW-DF2, all of them were too strong. RPBE's error is mostly that of NH₃ and two alkanes, which it binds too weakly or not at all. In rev-vdW-DF2, 7 differences between them of over 0.2 eV (0.61 on average) were 25% off, and 100% had the right sign. So rev-vdW-DF2 missed our pass mark (0.2 eV and 25%, with differences under 50% off and 85% right in sign). Trends between faces are barely tested. No measured case had a halogen, a precursor or a large ligand, or was on Mo or a compound.", "In all 26 whole reactions that were checked against tabulated enthalpies (of metal halides, carbonyls and RuO₄), all four methods put the way from the gaseous precursor to the film too far uphill, by a mean 1.6 to 1.9 eV a molecule (47% to 57% of the mean size). Their spread doesn't show this error, and how it's shared among the steps is unknown.", "A random 75 early fragments were searched again, about three times as hard and from another seed. In rev-vdW-DF2 that found a state over 0.1 eV lower (3% of a mean formation energy) in 6 of them, by at most 0.8 eV. The larger ones among them had had about 50 to 65 starts on PET-MAD, where later ones have 112."], "first_starts_that_became_something_else_on_PET-MAD": {"Ru(CH3C(O)CC(CH3)O)(CO)2* + acac*": 10, "Ru(acac)(CO)2* + CH3C(O)CC(CH3)O*": 8, "Ru(CH3C(O)CHC(CH3)OCO)(CH3C(O)CC(CH3)O)(CO)*": 5, "Ru(cyclo[C(CH3)(O)C(CH3)(O)C])(acac)(CO)2*": 3, "others": 21}, "formation_energy_eV": {"reaction": "Ru(solid) + 12 CH4(g) + 6 H2O(g) → Ru(CH3C(O)CC(CH3)O)(acac)(CO)2* + 23.5 H2(g)", "rev-vdW-DF2": 9.78, "r²SCAN+rVV10": 11.63, "optB88-vdW": 8.88, "RPBE": 13.88, "range": "5.00 eV, 45% of their mean size (2.75 eV without RPBE)", "signs": "agree"}, "in_rev-vdW-DF2": {"bonded": "Ru to 3 Al; O to 1 Al (×4); C to 1 Al", "bonds_to_the_slab_Å": {"Ru1–Al(s)": [2.51, 2.85, 3.07], "O7–Al(s)": [1.9], "O15–Al(s)": [1.92], "O21–Al(s)": [1.9], "C22–Al(s)": [2.12], "O28–Al(s)": [1.83]}, "own_bonds_Å": {"C2–C6": 1.5, "C6–O7": 1.3, "C6–C8": 1.41, "C8–C10": 1.39, "C10–C11": 1.49, "C10–O15": 1.31, "C16–C20": 1.5, "C20–O21": 1.29, "C20–C22": 1.42, "C22–C23": 1.36, "C23–C24": 1.5, "Ru1–O28": 2.19, "C23–O28": 1.37, "Ru1–C29": 1.85, "C29–O30": 1.17, "Ru1–C31": 1.84, "C31–O32": 1.18}, "bader_charge_e": -3.45, "bader_charges_e": {"Ru1": 0.15, "C2": 0.01, "C6": 0.73, "O7": -1.3, "C8": -0.14, "C10": 0.67, "C11": 0.02, "O15": -1.3, "C16": 0.01, "C20": 0.74, "O21": -1.3, "C22": -0.56, "C23": 0.53, "C24": 0.03, "O28": -1.33, "C29": 0.86, "O30": -1.14, "C31": 0.69, "O32": -1.15}, "work_function_eV": {"clean": 3.39, "with_it": 3.22}, "largest_move_of_a_slab_atom_Å": 0.2, "poses_and_their_eV_above_it_on_the_structures_mesh": [["Ru to 3 Al; O to 1 Al (×4); C to 1 Al", 0.0], ["Ru to 1 Al; O to 1 Al (×5); C to 1 Al", 0.16], ["Ru to 1 Al; O to 1 Al (×6); C to 1 Al", 0.17], ["Ru to 1 Al; O to 1 Al (×4); C to 1 Al", 0.42]], "structure_Å": "Ru1 0.00 0.00 2.04; C2 0.35 -6.49 4.38; H3 -0.23 -5.91 5.10; H4 0.13 -7.56 4.48; H5 1.42 -6.34 4.61; C6 0.08 -6.06 2.97; O7 -0.02 -7.00 2.09; C8 -0.06 -4.74 2.51; H9 -0.29 -4.74 1.44; C10 0.09 -3.43 2.96; C11 0.45 -2.96 4.33; H12 -0.18 -2.11 4.61; H13 0.38 -3.75 5.08; H14 1.49 -2.58 4.31; O15 -0.07 -2.49 2.06; C16 -6.10 1.53 3.74; H17 -6.99 1.11 4.22; H18 -5.30 1.74 4.46; H19 -6.40 2.50 3.29; C20 -5.63 0.65 2.62; O21 -6.54 -0.02 2.01; C22 -4.31 0.67 2.11; C23 -3.27 -0.06 2.60; C24 -3.27 -0.84 3.88; H25 -2.37 -0.59 4.47; H26 -3.21 -1.93 3.66; H27 -4.16 -0.65 4.48; O28 -2.16 -0.30 1.84; C29 -0.32 1.35 3.27; O30 -0.46 2.28 3.96; C31 1.76 0.21 2.52; O32 2.82 0.39 3.00; Al(s) -0.11 1.62 0.12; Al(s) 1.98 -0.49 0.04; Al(s) -2.27 -0.51 0.03; Al(s) -0.12 -6.92 0.19; Al(s) -0.13 -2.62 0.15; Al(s) -6.48 -0.51 0.17; Al(s) -4.30 1.52 0.16"}, "notes_on_the_results": {"doubts": ["It is 0.16 eV higher in rev-vdW-DF2 in the lowest pose found with no bond past the usual limit."]}, "run_times": ["a search for a fragment's poses with the learned potential PET-MAD (158 atoms): 4,196 s on 16 vCPUs (AMD EPYC).", "relaxations with a learned potential, and not DFT (158 atoms): 47 s on one shared H100.", "rev-vdW-DF2 relaxation of a slab, 6 runs (126 to 158 atoms): 84 to 1,215 s each on 16 vCPUs (AMD EPYC, Intel Xeon).", "rev-vdW-DF2 single point on a slab, with a search for lower electronic states, 3 runs (126 to 158 atoms): 52 to 442 s each on 16 vCPUs (AMD EPYC).", "r²SCAN+rVV10 single point on a slab, with a search for lower electronic states, 2 runs (126 to 158 atoms): 301 to 325 s each on 16 vCPUs (AMD EPYC).", "optB88-vdW single point on a slab, with a search for lower electronic states, 2 runs (126 to 158 atoms): 91 to 143 s each on 16 vCPUs (AMD EPYC, Intel Xeon).", "RPBE single point on a slab, with a search for lower electronic states, 2 runs (126 to 158 atoms): 63 to 64 s each on 16 vCPUs (AMD EPYC).", "rev-vdW-DF2 force constants of an adsorbate by finite differences in the DFT code, 6 runs (158 atoms): 768 to 4,655 s each on 16 vCPUs (AMD EPYC, Intel Xeon)."]}